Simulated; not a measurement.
{"formula": "Sc3Au4Zn2", "space_group": "Amm2", "property": "Mössbauer parameters", "of": {"nucleus": "197Au"}, "method": {"name": "r²SCAN", "program": "dft", "known_error": "Those of linear gold(I) were 11 to 38% too small, and those of square-planar gold(III) up to 1.9 mm/s off, most of all where the measured one is near zero."}, "notes": ["Spin–orbit coupling is left out, which can move the gradients at and beside Au. In our tests it moved some heavy elements' by next to nothing, and Bi's in Bi₂Se₃ by over half.", "The line was fitted to shifts from −1.47 to +2.45 mm/s, so one outside that range may be further off."], "values": {"sites": {"Au1": {"isomer_shift_mm_per_s": null, "quadrupole_splitting_mm_per_s": 0.88, "Vzz_1e21_V_per_m2": 7.85, "asymmetry": 0.61, "Vzz_axis": "along a"}, "Au2": {"isomer_shift_mm_per_s": null, "quadrupole_splitting_mm_per_s": 1.92, "Vzz_1e21_V_per_m2": 16.4, "asymmetry": 0.8, "Vzz_axis": "along a"}, "Au3": {"isomer_shift_mm_per_s": null, "quadrupole_splitting_mm_per_s": 3.15, "Vzz_1e21_V_per_m2": 29.6, "asymmetry": 0.15, "Vzz_axis": "along a"}}}, "structure": {"cell": {"a": 3.441, "b": 12.7, "c": 7.566}, "sites": [["Sc", "2a", 0, 0, 0], ["Sc", "4d", 0, 0.1853, 0.3848], ["Au", "2a", 0, 0, 0.6151], ["Au", "2b", 0.5, 0, 0.3071], ["Au", "4e", 0.5, 0.1764, 0.0756], ["Zn", "4e", 0.5, 0.1379, 0.7325]], "relaxed_in": "r²SCAN", "starting_structure": "a calculated one, made by putting other elements into a structure from the Materials Project or the Crystallography Open Database and relaxing it with the learned potential PET-OMat"}, "ground_state": {"method": "r²SCAN", "program": "dft", "energy_above_hull_meV_per_atom": 30, "magnetic_order": "none"}, "notes_on_the_results": {"notes": ["The parameters are for atoms at rest. Velocities are for the γ ray of 77.3 keV. The splitting has the sign of eQVzz, for the ground level's tabulated quadrupole moment Q of +547 mb (Stone, IAEA, INDC(NDS)-0833, 2021). A site's number counts its element's sites in the structure's order.", "At Au1 the isomer shift comes out as +4.86 mm/s.", "At Au2 the isomer shift comes out as +4.30 mm/s.", "At Au3 the isomer shift comes out as +5.93 mm/s.", "By Löwdin's projections in the DFT code, Au1's d orbitals hold 9.70 electrons, and dxy + dx²−y² − (dxz + dyz)/2 − dz² is −0.04, with z along the axis of Vzz; Au2's d orbitals hold 9.63 electrons, and dxy + dx²−y² − (dxz + dyz)/2 − dz² is −0.02, with z along the axis of Vzz; Au3's d orbitals hold 9.61 electrons, and dxy + dx²−y² − (dxz + dyz)/2 − dz² is −0.02, with z along the axis of Vzz. These counts move charge from anions to cations, so they compare only between sites with like neighbours, and to about 0.03 electron. A positive imbalance makes Vzz more positive, but uneven p orbitals, which aren't counted, often outweigh it.", "The isomer shift is against a source in Pt, from the density at the nucleus by a straight line that is fitted to the measured shifts of 12 sites. It misses those by nearly a fifth of their range, so the shift isn't given as a value."]}, "run_times": {"this_property": ["r²SCAN single point with electric field gradients (9 atoms, 2,496 k-points): 40 s on 16 vCPUs (Intel Xeon).", "r²SCAN single point with electric field gradients on a coarser k-mesh as a check (9 atoms, 1,248 k-points): 1.9 min on 4 vCPUs (Intel Xeon).", "r²SCAN single point (9 atoms, 528 k-points): 31 s on 4 vCPUs (AMD EPYC).", "Together these used 20 vCPU-minutes."]}}